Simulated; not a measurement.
{"material": "HfO2 with Y on 6.25% of the cation sites, Ti on 3.12% of the cation sites and compensating vacancies on 1.56% of the O sites, stress-free", "series": ["Fluorite oxides with 2 Y on cation sites, 1 Ti on cation sites and 1 anion vacancy, in a cell of 32 formula units, stress-free: the host changes", "HfO2 with 2 X on cation sites, 1 Ti on cation sites and 1 anion vacancy, in a cell of 32 formula units, stress-free: the element X changes", "HfO2 with 2 Y on cation sites, 1 X on cation sites and 1 anion vacancy, in a cell of 32 formula units, stress-free: the element X changes", "HfO2 with 2n Y on cation sites, n Ti on cation sites and n anion vacancies, in a cell of 32 formula units, stress-free: the number n changes"], "method": "Plane-wave PAW DFT in our DFT code, with static nuclei, in a neutral periodic cell of 32 formula units, Hf29Y2TiO63. Structures were searched with the learned potential PET-MAD, which also proposed the steps, and relaxed on r²SCAN+rVV10's forces at the k-point (¼, ¼, ¼). Values in r²SCAN, PBEsol and LDA are each relaxed again in that functional, on its own lattice, and HSE06's are single points on the r²SCAN+rVV10 structures. Energies, gaps and charges are taken on four k-points that include Γ, after a search for lower electronic states, which also tries spin in the main method, and in the others if the gap is narrow. A gap is between the last filled and the first empty level there, a defect's included. The smooth cutoff is centred at 570 eV, or 510 eV in HSE06. The cell's edges are free and its angles held. The polar phase's long axis is a, its polar and spacer layers alternate along b, and its polar axis is c. Space groups are those of the pure oxides. The starting state was tested for a plateau by relaxing its atoms further, towards 0.001 eV/Å, and then its cell if they moved, and any fall of over 0.5 meV per formula unit was kept. The reversed states and any minimum on a route weren't tested so. The cations are in one fixed quasi-random arrangement. Coordinations are Hoppe's effective ones, with their weighted bond lengths. The dopants' and vacancies' sites aren't searched again in the reversed state, so it can differ in energy. Uniform reversal is a climbing elastic band on which the rows of anions along c are held in step, as is the ions' net shift along a and b. The atoms are otherwise free. A barrier is its top over the starting state. That top wasn't tested for a second unstable direction, so a lower way may lie beside it. The polarisation is half the charge that a reversal moves along c, by Berry phases. Those phases, and the images' and the reversed state's energies, are at (¼, ¼, ¼). The steepest slope is the field along c at which the band's own path would run downhill throughout. Nothing is relaxed in a field, so it only estimates the intrinsic coercive field. Real films switch by nuclei and moving walls, at lower fields. The free path holds no atoms, and its barrier depends on the cell's size. It was searched with PET-MAD, on which its way between the saddles rests. The other methods have only the saddle that is highest in the main one.", "known_errors": ["The checks against measurements give mean differences, for r²SCAN+rVV10 unless another method is named. Our marks were set beforehand. A value's is in brackets, and changes between compositions or stresses have to be within 50% of their size, with 80% going the right way.", "The polarisation by the tetragonal route, against spontaneous ones inferred from Y-doped HfO2 films: 12% off on 3 values (mark 20%). This met our marks.", "That polarisation, against √3 times the remanent one of (111) HfO2 films with Ce, Y or Zr: 2.1 times as large on 5 values (mark 20%); the changes are 46% off; 2 of 2 go the right way. This missed our marks. A remanent value counts only the part of a film that is polar and switches.", "The steepest slope of a uniform reversal's energy against its polarisation, on the route where it's least, against the coercive fields along c of (111) HfO2 films with Ce, Y or Zr: 7.7 times as large on 5 values (mark 50%). This missed our marks. Films switch by nuclei and moving walls.", "Barriers have no measured values. Other dopants weren't checked, nor the effects of vacancies or strain.", "VASP's r²SCAN+rVV10 differs by 4% on 22 barriers (of 74 meV per formula unit on average).", "In undoped crystals, on 24 barriers (of 106 meV per formula unit on average), the differences from the RPA are 5% for r²SCAN+rVV10, 7% for r²SCAN, 5% for PBEsol, 9% for LDA and 12% for HSE06.", "The free path is searched twice, the second time harder, and the lower sound one is kept. ", "Our DFT code warns that the Berry phases' mesh is coarse, but 2×2×4 k-points changed 15 polarisations by 0.3% at most.", "Another quasi-random arrangement of the dopants changed 48 uniform barriers by 11% on average, and 37 meV per formula unit at most."], "starting_state": {"r²SCAN+rVV10": {"a_b_c_A": [5.231, 5.04, 5.069], "volume_per_cation_site_A3": 33.41, "by_element": {"Y": {"coordination": 6.8, "bond_A": 2.266, "bader_charge_e": 2.25}, "Hf": {"coordination": 6.7, "bond_A": 2.129, "bader_charge_e": 2.73}, "Ti": {"coordination": 5.7, "bond_A": 1.987, "bader_charge_e": 2.32}, "O": {"coordination": 3.4, "bond_A": 2.128, "bader_charge_e": -1.36}}, "mean_anion_shifts_from_fluorite_A": {"tetragonal_along_a": 0.331, "polar_along_c": 0.266, "antipolar_along_c": 0.264}}, "gap_eV": {"r²SCAN+rVV10": 3.05, "HSE06": 4.32}}, "uniform_reversal": {"by the tetragonal structure": {"motion": "The threefold oxygens go back through their fluorite sites, and the same layers end polar.", "barrier_meV_per_formula_unit": {"r²SCAN+rVV10": 49.7, "r²SCAN": 48.9, "PBEsol": 46.7, "LDA": 48.1, "HSE06": 46.8}, "polarisation_uC_per_cm2": {"r²SCAN+rVV10": 49.1, "r²SCAN": 47.4, "PBEsol": 49.5, "LDA": 51.6}, "steepest_slope_as_a_field_there_and_back_MV_per_cm": {"r²SCAN+rVV10": [14.0, 17.7], "r²SCAN": [13.9, 17.2], "PBEsol": [13.3, 17.0], "LDA": [13.2, 18.7]}, "reversed_state's_energy_meV_per_formula_unit": {"r²SCAN+rVV10": 1.8, "r²SCAN": 2.1, "PBEsol": 1.7, "LDA": 1.3}, "r²SCAN+rVV10": {"tetragonal_minimum": "a distorted one, in which only 35% of the Hf and Zr that could have eight bonds keep them", "anions'_mean_travel_against_the_cations_A": 0.534, "effective_charge_of_an_anion_over_that_travel_e": -1.95, "images": {"charge_switched_uC_per_cm2": [0.0, 7.3, 15.8, 34.3, 42.2, 48.7, 58.6, 68.6, 76.9, 85.9, 92.6, 98.2], "energy_meV_per_formula_unit": [0.0, 10.7, 34.8, 49.6, 44.6, 32.4, 25.2, 32.8, 44.4, 49.3, 36.9, 13.1, 1.8], "largest_force_left_eV_per_A": 0.05}}, "top": {"r²SCAN+rVV10": {"a_b_c_A": [5.19, 5.068, 5.073], "volume_per_cation_site_A3": 33.36, "by_element": {"Y": {"coordination": 7.4, "bond_A": 2.3, "bader_charge_e": 2.26}, "Hf": {"coordination": 6.4, "bond_A": 2.125, "bader_charge_e": 2.73}, "Ti": {"coordination": 5.1, "bond_A": 1.959, "bader_charge_e": 2.33}, "O": {"coordination": 3.2, "bond_A": 2.127, "bader_charge_e": -1.37}}, "mean_anion_shifts_from_fluorite_A": {"tetragonal_along_a": 0.272, "polar_along_c": 0.111, "antipolar_along_c": 0.083}}, "gap_eV": {"r²SCAN+rVV10": 3.26, "HSE06": 4.55}}}, "with the layers changing roles": {"motion": "The spacer layers turn polar as the polar ones turn into spacers. Halfway is the Pbcn structure, or the tetragonal one where the antipolar shift vanishes.", "barrier_meV_per_formula_unit": {"r²SCAN+rVV10": 89.3, "r²SCAN": 62.9, "PBEsol": 85.3, "HSE06": 50.3}, "HSE06_along_the_band": {"about": "The r²SCAN+rVV10 top is image 8, where the start is 0. HSE06 was run on each inner image whose r²SCAN+rVV10 energy over the start is positive and exceeds 80% of HSE06's at that top, and its highest counts as its top. Its own path wasn't relaxed.", "energy_by_image_meV_per_formula_unit": {"2": 25.9, "3": 40.8, "4": 36.7, "5": 25.9, "6": 17.0, "7": 29.5, "8": 45.5, "9": 50.3, "10": 35.7}}, "another_way": "In r²SCAN+rVV10 this band keeps an antipolar shift halfway, as the Pbcn structure does. A second band to the same state, begun by the tetragonal structure, has a barrier of 49.7 meV per formula unit. So this route's other values aren't for the lowest way to that state.", "polarisation_uC_per_cm2": {"r²SCAN+rVV10": 49.7, "r²SCAN": 47.8, "PBEsol": 50.0, "LDA": 52.2}, "steepest_slope_as_a_field_there_and_back_MV_per_cm": {"r²SCAN+rVV10": [15.7, 15.1], "r²SCAN": [14.9, 11.7], "PBEsol": [14.7, 13.9]}, "reversed_state's_energy_meV_per_formula_unit": {"r²SCAN+rVV10": 7.0, "r²SCAN": 7.3, "PBEsol": 8.7, "LDA": 9.8}, "no_field": "In LDA the band takes another way, or is too irregular for one.", "antipolar_shift_near_halfway_A": {"r²SCAN+rVV10": 0.38, "r²SCAN": 0.39, "PBEsol": 0.38, "LDA": 0.01}, "r²SCAN+rVV10": {"anions'_mean_travel_against_the_cations_A": 0.542, "effective_charge_of_an_anion_over_that_travel_e": -1.94, "images": {"charge_switched_uC_per_cm2": [0.0, 9.9, 20.3, 30.7, 41.3, 46.0, 50.0, 51.6, 56.7, 67.4, 78.2, 89.5, 99.4], "energy_meV_per_formula_unit": [0.0, 13.5, 45.8, 74.0, 85.6, 84.1, 83.4, 85.6, 89.3, 80.6, 53.0, 19.6, 7.0], "largest_force_left_eV_per_A": 0.05}}, "top": {"r²SCAN+rVV10": {"a_b_c_A": [5.507, 5.022, 5.134], "volume_per_cation_site_A3": 35.5, "by_element": {"Y": {"coordination": 6.2, "bond_A": 2.254, "bader_charge_e": 2.26}, "Hf": {"coordination": 5.7, "bond_A": 2.083, "bader_charge_e": 2.73}, "Ti": {"coordination": 4.6, "bond_A": 1.901, "bader_charge_e": 2.31}, "O": {"coordination": 2.9, "bond_A": 2.084, "bader_charge_e": -1.37}}, "mean_anion_shifts_from_fluorite_A": {"tetragonal_along_a": 0.465, "polar_along_c": -0.048, "antipolar_along_c": 0.3}}, "gap_eV": {"r²SCAN+rVV10": 3.64, "HSE06": 4.91}}}, "across the cation planes": {"motion": "The threefold oxygens go on through a plane of cations, by the Pbcm structure. That moves charge the opposite way to the other two routes.", "barrier_meV_per_formula_unit": {"r²SCAN+rVV10": 155.6, "r²SCAN": 165.2, "PBEsol": 154.4, "LDA": 153.6, "HSE06": 178.8}, "polarisation_uC_per_cm2": {"r²SCAN+rVV10": 68.2, "r²SCAN": 69.2, "PBEsol": 67.9, "LDA": 67.7}, "steepest_slope_as_a_field_there_and_back_MV_per_cm": {"r²SCAN+rVV10": [16.9, 18.2], "r²SCAN": [17.6, 19.1], "PBEsol": [17.3, 18.8], "LDA": [18.4, 19.3]}, "reversed_state's_energy_meV_per_formula_unit": {"r²SCAN+rVV10": 6.3, "r²SCAN": 6.3, "PBEsol": 5.4, "LDA": 5.5}, "r²SCAN+rVV10": {"anions'_mean_travel_against_the_cations_A": 0.709, "effective_charge_of_an_anion_over_that_travel_e": -2.04, "images": {"charge_switched_uC_per_cm2": [0.0, 7.5, 17.3, 30.9, 48.8, 69.4, 88.2, 105.1, 118.6, 128.8, 136.4], "energy_meV_per_formula_unit": [0.0, 8.9, 39.2, 85.7, 133.4, 155.6, 137.6, 96.8, 51.8, 16.2, 6.3], "largest_force_left_eV_per_A": 0.03}}, "top": {"r²SCAN+rVV10": {"a_b_c_A": [5.257, 4.997, 4.998], "volume_per_cation_site_A3": 32.82, "by_element": {"Y": {"coordination": 6.6, "bond_A": 2.27, "bader_charge_e": 2.24}, "Hf": {"coordination": 6.2, "bond_A": 2.115, "bader_charge_e": 2.71}, "Ti": {"coordination": 4.9, "bond_A": 1.9, "bader_charge_e": 2.29}, "O": {"coordination": 3.1, "bond_A": 2.102, "bader_charge_e": -1.36}}, "mean_anion_shifts_from_fluorite_A": {"tetragonal_along_a": 0.343, "polar_along_c": 0.62, "antipolar_along_c": 0.618}}, "gap_eV": {"r²SCAN+rVV10": 3.25, "HSE06": 4.52}}}}, "easiest_uniform_route": {"r²SCAN+rVV10": "by the tetragonal structure or with the layers changing roles (within 2 meV)", "note": "r²SCAN+rVV10 counts the second band with the layers changing roles. The other methods have only the first bands."}, "lowest_free_path_found": {"search": "PET-MAD relaxed 14 paths, towards 3 reversed states. The one that was kept, by its r²SCAN+rVV10 top, began as the route by the tetragonal structure, taken as a moving front. It has 2 high summits in PET-MAD, of which r²SCAN+rVV10 refined 1. No path began from the second, lower band with the layers changing roles, which might have led to a lower one.", "barrier_meV_per_formula_unit": {"r²SCAN": 38.0, "PBEsol": 33.7, "LDA": 27.5, "HSE06": 34.1}, "r²SCAN+rVV10": {"barrier_eV_per_cell": 1.19, "barrier_over_the_lowest_uniform_one": 0.75, "rows_of_oxygen_at_the_top": {"under a fifth of the way": 1, "on their way": 7, "over four fifths of the way": 0}}, "top": {"r²SCAN+rVV10": {"a_b_c_A": [5.157, 5.075, 5.086], "volume_per_cation_site_A3": 33.28, "by_element": {"Y": {"coordination": 7.8, "bond_A": 2.32, "bader_charge_e": 2.26}, "Hf": {"coordination": 6.6, "bond_A": 2.132, "bader_charge_e": 2.73}, "Ti": {"coordination": 5.6, "bond_A": 1.968, "bader_charge_e": 2.34}, "O": {"coordination": 3.3, "bond_A": 2.134, "bader_charge_e": -1.37}}, "mean_anion_shifts_from_fluorite_A": {"tetragonal_along_a": 0.241, "polar_along_c": 0.06, "antipolar_along_c": 0.026}}, "gap_eV": {"r²SCAN+rVV10": 3.56, "HSE06": 4.86}}}, "changes": {"from": "HfO2, stress-free", "the barrier to uniform reversal by the tetragonal structure, in meV per formula unit": {"r²SCAN+rVV10": -35.9, "r²SCAN": -35.7, "PBEsol": -33.1, "LDA": -30.8, "HSE06": -33.4, "methods_agree_on_the_sign": "yes"}, "the barrier to uniform reversal with the layers changing roles, in meV per formula unit": {"r²SCAN+rVV10": -3.5, "r²SCAN": -2.6, "PBEsol": -5.0, "HSE06": -1.7, "methods_agree_on_the_sign": "too close to tell among these, but there is no value in LDA"}, "the barrier to uniform reversal across the cation planes, in meV per formula unit": {"r²SCAN+rVV10": -12.1, "r²SCAN": -16.8, "PBEsol": -16.1, "LDA": -12.6, "HSE06": -21.3, "methods_agree_on_the_sign": "yes"}, "the barrier on the lowest free path found, in meV per formula unit": {"methods_agree_on_the_sign": "yes", "note": "The two paths lead to different reversed states, by different routes, which the methods can rank differently."}, "the polarisation that reverses by the tetragonal structure, in μC/cm²": {"r²SCAN+rVV10": -4.8, "r²SCAN": -4.8, "PBEsol": -4.9, "LDA": -5.3, "methods_agree_on_the_sign": "yes"}, "the polarisation that reverses across the cation planes, in μC/cm²": {"r²SCAN+rVV10": 0.0, "r²SCAN": -0.1, "PBEsol": 0.2, "LDA": 0.3, "methods_agree_on_the_sign": "too close to tell"}}, "r²SCAN+rVV10_structure_at_the_top_by_the_tetragonal_structure": {"cell_A": [[10.381, 0.0, 0.0], [0.0, 10.136, 0.0], [0.0, 0.0, 10.147]], "fractional_positions": {"Y": "0.0059 0.9960 0.0089; 0.4970 0.5023 0.5001", "Hf": "0.0026 0.0013 0.5055; 0.9894 0.2446 0.2564; 0.9875 0.2480 0.7626; 0.0207 0.5003 0.0147; 0.9985 0.4998 0.5167; 0.0024 0.7441 0.2534; 0.0004 0.7468 0.7585; 0.2473 0.0126 0.2624; 0.2429 0.0101 0.7595; 0.2488 0.2391 0.0043; 0.2521 0.2455 0.5111; 0.2429 0.5063 0.7535; 0.2608 0.7501 0.0153; 0.2511 0.7578 0.5154; 0.5061 0.0035 0.0172; 0.5073 0.0035 0.5201; 0.5129 0.2496 0.2694; 0.5032 0.2526 0.7673; 0.5150 0.5146 0.9982; 0.4899 0.7528 0.2589; 0.4857 0.7478 0.7542; 0.7489 0.9958 0.2569; 0.7483 0.9962 0.7609; 0.7575 0.2479 0.0111; 0.7590 0.2438 0.5125; 0.7383 0.5084 0.2537; 0.7387 0.5139 0.7510; 0.7635 0.7471 0.9998; 0.7588 0.7462 0.5027", "Ti": "0.2293 0.5110 0.2919", "O": "0.1421 0.1235 0.1376; 0.1060 0.1394 0.3867; 0.1435 0.1308 0.6318; 0.1154 0.1429 0.8808; 0.1165 0.3722 0.1594; 0.1559 0.4010 0.4203; 0.0880 0.3884 0.6635; 0.1706 0.3968 0.9086; 0.1577 0.6150 0.1474; 0.0997 0.6306 0.3905; 0.1385 0.6320 0.6373; 0.1082 0.6374 0.8946; 0.1121 0.8625 0.1455; 0.1599 0.8945 0.3997; 0.0937 0.8821 0.6436; 0.1645 0.8802 0.8903; 0.3891 0.1521 0.1446; 0.3586 0.1166 0.4002; 0.3965 0.1254 0.6494; 0.3537 0.1006 0.9013; 0.3771 0.3774 0.3436; 0.3425 0.3696 0.6441; 0.4123 0.3527 0.9242; 0.4043 0.6273 0.1257; 0.3390 0.6304 0.3745; 0.3808 0.6296 0.6313; 0.3595 0.6116 0.8807; 0.3518 0.8840 0.1531; 0.4127 0.8596 0.4147; 0.3418 0.8723 0.6569; 0.4188 0.8495 0.9168; 0.6445 0.1323 0.1484; 0.6061 0.1339 0.4033; 0.6489 0.1355 0.6500; 0.6011 0.1429 0.9029; 0.5790 0.3908 0.1471; 0.6546 0.3755 0.3912; 0.5933 0.3889 0.6583; 0.6678 0.3953 0.9029; 0.6534 0.6277 0.1167; 0.6079 0.6367 0.3658; 0.6387 0.6396 0.6244; 0.6125 0.6425 0.8717; 0.5960 0.8875 0.1616; 0.6617 0.8927 0.4113; 0.5890 0.8934 0.6672; 0.6627 0.9013 0.9182; 0.8873 0.1195 0.1393; 0.8542 0.1094 0.3880; 0.8976 0.1208 0.6328; 0.8502 0.1231 0.8794; 0.8383 0.3591 0.1695; 0.9161 0.3462 0.4205; 0.8399 0.3650 0.6642; 0.9248 0.3475 0.9300; 0.9033 0.6104 0.1442; 0.8505 0.6008 0.3959; 0.8900 0.6221 0.6427; 0.8612 0.6045 0.8928; 0.8499 0.8594 0.1472; 0.9126 0.8551 0.3952; 0.8434 0.8705 0.6384; 0.8978 0.8586 0.8833"}}, "notes_on_the_results": {"doubts": ["In LDA the band with the layers changing roles settled on another way than in r²SCAN+rVV10, so its top (44.0 meV per formula unit) isn't counted as this route's barrier."]}, "run_times": ["tighter r²SCAN+rVV10 relaxations of the phases in our DFT code, 15 runs (95 atoms): 60 to 147 s each on 8 vCPUs (AMD EPYC, Intel Xeon).", "one route's r²SCAN+rVV10 relaxations and elastic bands in our DFT code, with starts and steps from PET-MAD, 5 runs (95 atoms): 510 to 921 s each on 8 vCPUs (AMD EPYC, Intel Xeon).", "a search for paths with PET-MAD, and its r²SCAN+rVV10 saddles in our DFT code, 2 runs (95 atoms): 1,145 to 2,150 s each on 16 vCPUs (Intel Xeon).", "r²SCAN+rVV10 single points in our DFT code, with a search for lower electronic states and Bader charges (95 atoms): 1,980 s on 8 vCPUs (Intel Xeon).", "the phases, bands and saddle relaxed again in r²SCAN, in our DFT code, with steps from PET-MAD (95 atoms): 2,081 s on 8 vCPUs (Intel Xeon).", "tighter r²SCAN relaxations of the phases in our DFT code (95 atoms): 286 s on 8 vCPUs (Intel Xeon).", "r²SCAN single points in our DFT code, with a search for lower electronic states (95 atoms): 979 s on 8 vCPUs (Intel Xeon).", "the phases, bands and saddle relaxed again in PBEsol, in our DFT code, with steps from PET-MAD (95 atoms): 2,211 s on 8 vCPUs (AMD EPYC).", "tighter PBEsol relaxations of the phases in our DFT code (95 atoms): 388 s on 8 vCPUs (Intel Xeon).", "PBEsol single points in our DFT code, with a search for lower electronic states (95 atoms): 231 s on 8 vCPUs (Intel Xeon).", "the phases, bands and saddle relaxed again in LDA, in our DFT code, with steps from PET-MAD (95 atoms): 2,742 s on 8 vCPUs (Intel Xeon).", "tighter LDA relaxations of the phases in our DFT code (95 atoms): 337 s on 8 vCPUs (Intel Xeon).", "LDA single points in our DFT code, with a search for lower electronic states (95 atoms): 165 s on 8 vCPUs (AMD EPYC).", "HSE06 single points in our DFT code, with a search for lower electronic states (95 atoms): 3,545 s on 16 vCPUs (Intel Xeon).", "r²SCAN+rVV10 single points in our DFT code, with a search for lower electronic states and Berry phases (95 atoms): 2,165 s on 8 vCPUs (AMD EPYC).", "r²SCAN single points in our DFT code, with a search for lower electronic states and Berry phases (95 atoms): 2,360 s on 8 vCPUs (Intel Xeon).", "PBEsol single points in our DFT code, with a search for lower electronic states and Berry phases (95 atoms): 1,319 s on 8 vCPUs (Intel Xeon).", "LDA single points in our DFT code, with a search for lower electronic states and Berry phases (95 atoms): 750 s on 8 vCPUs (Intel Xeon).", "r²SCAN+rVV10 single points in our DFT code, with a search for lower electronic states, 3 runs (95 atoms): 172 to 481 s each on 8 vCPUs (AMD EPYC, Intel Xeon).", "HSE06 single points in our DFT code, with a search for lower electronic states (95 atoms): 84 s on one H100."]}